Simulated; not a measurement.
{"formula": "C14H6CuN7", "space_group": "C222_1", "property": "relaxed structure and formation energy", "method": {"name": "r²SCAN+rVV10", "program": "dft", "known_error": "On molecular and organic crystals with hydrogen in our tests, none with a Hubbard U, it put 14 formation energies 0.1 eV per atom below their measured enthalpies, and made volumes 5% too small, on average. Its competing phases and elements may have used any of our builds. Put on one zero, their energies agreed within 0.13 meV per atom in nine of ten, but about one magnetic run in fifty ended in another state."}, "notes": ["The hull is built from a list of measured and predicted phases of these elements, in the same method. Most of those were relaxed by a learned potential and then loosely by DFT, which in a few left the potential's cell as it was.", "In our tests the cohesive energies of 22 transition metals missed by 0.4 eV per atom on average, and a compound carries its elements' errors in proportion.", "The formation energy leaves out zero-point energy, which matters with so much hydrogen.", "An organic compound can lie far above the hull and still keep, since its bonds change only over high barriers.", "The groups are judged by their atoms' distances, and leave out bonds to metals.", "A label such as C1 counts that element's sites, in the structure's order.", "The formation energy is relative to fcc Cu, graphite, N₂ molecules and H₂ molecules.", "Our list of phases has no other structure of this formula, so none was compared.", "The gap in r²SCAN+rVV10 is typically 20 to 30% too narrow, by our tests."], "caution": "Some of these results are doubtful; see the notes after them.", "values": {"formation_energy_eV_per_atom": 0.227, "energy_above_hull_meV_per_atom": 352, "cohesive_energy_eV_per_atom": 5.47, "band_gap_eV": 2.17, "gap_is_direct": false, "least_direct_gap_eV": 2.19, "density_g_per_cm3": 1.53, "volume_Å3_per_atom": 12.99, "magnetic_order": "none", "covalent_groups_of_non_metals_per_formula_unit": {"C10N5": 1, "C2H3N": 2}, "dimensions_of_bonding": 1, "is_polar": false, "nearest_neighbours_Å": {"C–H": 1.09, "C–N": 1.15, "C–C": 1.39, "Cu–N": 1.91}, "neighbours": {"Cu": "4 N (2 at 1.91 and 2 at 1.94 Å) [CuN₄ tetrahedron]", "C1, C3 and C7": "3 C at 1.39 to 1.42 Å", "C2, C4, C6 and C8": "1 N at 1.15 to 1.16 Å and 1 C at 1.39 to 1.44 Å (N–C–C 176 to 180°)", "C5": "3 H at 1.09 Å and 1 C at 1.44 Å", "N1 and N4": "1 C at 1.16 Å", "N2 and N3": "1 C at 1.15 to 1.16 Å and 1 Cu at 1.91 to 1.94 Å (C–N–Cu 169 to 171°)", "H1, H2 and H3": "1 C at 1.09 Å"}, "lowest_mixture_of_other_formulas": [{"formula": "C3H6N6", "space_group": "P2_1/c", "share_of_atoms": 0.536, "formation_energy_eV_per_atom": -0.23}, {"formula": "C", "share_of_atoms": 0.393}, {"formula": "N2", "space_group": "P4_2/mnm", "share_of_atoms": 0.036, "formation_energy_eV_per_atom": -0.047, "structure_is_from": "the Materials Project"}, {"formula": "Cu", "share_of_atoms": 0.036}], "energy_above_that_mixture_meV_per_atom": 352}, "structure": {"cell": {"a": 4.765, "b": 19.667, "c": 15.524}, "sites": [["Cu", "4a", 0.1996, 0, 0], ["C", "4b", 0, 0.014, 0.25], ["C", "4b", 0, 0.9427, 0.25], ["C", "8c", 0.1061, 0.1252, 0.2816], ["C", "8c", 0.1194, 0.4641, 0.8582], ["C", "8c", 0.1165, 0.3305, 0.0811], ["C", "8c", 0.1883, 0.1192, 0.5504], ["C", "8c", 0.1725, 0.0565, 0.3007], ["C", "8c", 0.2334, 0.1807, 0.3228], ["N", "4b", 0, 0.8838, 0.25], ["N", "8c", 0.0335, 0.0782, 0.5268], ["N", "8c", 0.0588, 0.4795, 0.5949], ["N", "8c", 0.1545, 0.2761, 0.8603], ["H", "8c", -0.0516, 0.3551, 0.1174], ["H", "8c", 0.0257, 0.3032, 0.0266], ["H", "8c", 0.2721, 0.205, 0.6228]], "relaxed_in": "r²SCAN+rVV10", "before_relaxation": {"source": "a measured one from the Crystallography Open Database", "space_group": "C222_1", "cell": {"a": 4.803, "b": 20.304, "c": 15.993}, "sites": [["Cu", "4a", 0.2135, 0, 0], ["C", "4b", 0, 0.019, 0.25], ["C", "4b", 0, 0.949, 0.25], ["C", "8c", 0.1028, 0.126, 0.2812], ["C", "8c", 0.1289, 0.4608, 0.8586], ["C", "8c", 0.1497, 0.3308, 0.0814], ["C", "8c", 0.1607, 0.1184, 0.5519], ["C", "8c", 0.1666, 0.0596, 0.3003], ["C", "8c", 0.2238, 0.1813, 0.322], ["N", "4b", 0, 0.8924, 0.25], ["N", "8c", 0.0165, 0.0778, 0.5299], ["N", "8c", 0.0377, 0.4766, 0.5943], ["N", "8c", 0.176, 0.2762, 0.8578], ["H", "8c", 0.0083, 0.3508, 0.1176], ["H", "8c", 0.0587, 0.3098, 0.0335], ["H", "8c", 0.2458, 0.2023, 0.613]]}}, "measured": ["Measured at 180 K: a = 4.803 Å, b = 20.304 Å and c = 15.993 Å (Chem.Commun., 2011; COD 7106812). The relaxed volume is 6.7% smaller. In the measured cell, the relaxed fractional coordinates put every atom but H within 0.18 Å of its measured place, and every H within 0.31 Å. A measured place of H is often rough, above all where it was found with X-rays, which hardly see H and put it too near the atom that it is bonded to."], "notes_on_the_results": {"notes": ["DFT reaches this structure both by itself and after a learned potential has taken the relaxation's first steps. No distortion of lower symmetry was looked for, except any that an order of spins or orbitals brings, so the crystal may be unstable against one.", "In a separate calculation of its elastic constants at 0 K, a strain lowered the structure's energy, so it came out mechanically unstable. These values are for it undistorted.", "Its volume ends 7% smaller than in the measured structure from which it began. The calculation leaves out thermal and zero-point expansion.", "The strongest bonds, judged by their lengths, form chains, and the shortest contact between those is N–H at 2.48 Å. Between atoms other than H it is C–N at 3.17 Å.", "No moments survive from a start with parallel spins.", "The band gap is indirect, from Γ to the zone-boundary point k = (0.5, 0.5, 0). The least direct gap lies at the zone-boundary point k = (0.5, 0.5, 0). Here k is in the reciprocal axes of the conventional cell."]}, "run_times": {"relaxation_and_ground_state": ["The learned potential PET-MAD, first guess at the structure, which DFT may not use (56 atoms): 30 s on 4 vCPUs (AMD EPYC).", "r²SCAN+rVV10 single point, 2 runs (56 atoms, 20 k-points, spin-polarised): 34 to 43 s each on 16 vCPUs (AMD EPYC).", "r²SCAN+rVV10 relaxation, 4 runs (56 atoms): from 24 s (10 k-points, 6 steps) to 70 s (20 k-points, 11 steps) on 16 vCPUs (AMD EPYC), summing to 3.0 min.", "r²SCAN+rVV10 single point with band energies, 2 runs (56 atoms, 20 k-points): 35 s (bands at 29 k-points) and 35 s (bands at 32 k-points) on 16 vCPUs (AMD EPYC).", "Together these used 89 vCPU-minutes."]}}